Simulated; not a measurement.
{"material": "amorphous SiO₂/largely crystalline HfO₂ with an oxide layer of Y, at 3.6×10¹⁴ cations/cm²", "family": "thinner and thicker dipole layers between amorphous silica and largely crystalline hafnia", "design": {"dopant": "Y", "codopant": null, "share": 50, "cations": 4}, "added_cations_1e14_per_cm2": {"Y": 3.63}, "method": "Learned potentials made this structure. NEP89 quenched the two films, and PET-MAD relaxed them, and then, with every mass set to 25 u, melted the middle of the stack at 5000 K, held it at 3200 K for 4.5 ps, cooled it to 1400 K in 9 ps and then to 100 K, and relaxed it. r²SCAN at 500 eV (PAW, Γ point, dipole correction) then relaxed it for up to 12 steps, towards 0.12 eV/Å. Atoms tagged 0 stayed where the potentials put them, and those tagged 2 moved as one body. The undoped stacks' and crystalline oxides' values were calculated beforehand in the DFT code, with the same PAW files. A threshold shift is the vacuum step of a blank, which is the same stack with a layer of HfO₂, less this stack's. The blank's layer has as many cations as this one. What HSE06 adds to the blank is taken from a blank with eight. No cell was tested for whether bonds still join the silica to the hafnia.", "check_against_measurements": "At this dose the method failed its check. With La, Al and Y, mean shifts from the blank were 0.165 V off, where predicting no shift gives 0.166, though the three came out in the measured order. From the stack with no layer, which wasn't the check's zero, they were 0.05 V off. The measured values were interpolated or scaled from other doses, and the other elements and quantities are unchecked at this one. Measured with Y alone, in other stacks: −0.14 V for 0.1 nm of its oxide, and −0.22 V for 0.7 nm (Zheng et al., IEEE Transactions on Electron Devices, 2022).", "limits": "There is no silicon channel, gate metal or fixed charge, and the layer was put at the interface by hand. The potentials have no explicit long-range electrostatics. PET-MAD's energies favour large dipoles more than r²SCAN's do, so it probably exaggerates differences between layers. The slab's free faces can set its gap. The melt's height is fixed by an assumed volume for each oxide, which the added thickness mostly repeats.", "note": "This is one small glass. Its step scatters from glass to glass by 0.6 to 1.2 V, depending on the layer, so only the mean of many is a prediction. A state's shares are as the DFT code divides it among the atoms, and another division would give other shares.", "zero_of_the_shifts": "The blank only adds HfO₂ to HfO₂, which should shift nothing, yet its vacuum step lies 0.21 ± 0.05 V from that of the stack with no layer, for an unknown cause. So the zero of these shifts is unsure by about that much, and those from the blank were mostly more negative than the measured ones. This layer's mean shift is negative from the blank and positive from the stack with no layer, so the calculation doesn't show which way it moves a threshold.", "threshold_shift_of_all_cells_V": {"mean": -0.165, "standard_error": 0.071, "cells": 128, "mean_from_the_stack_with_no_layer": 0.048}, "r2SCAN": {"vacuum_step_hafnia_less_silica_eV": 0.32, "slab_gap_eV": 3.788, "highest_filled_state_shares": {"Si": 0.0, "O": 0.96, "Hf": 0.04, "Y": 0.0}, "lowest_empty_state_shares": {"Si": 0.25, "O": 0.69, "Hf": 0.02, "Y": 0.03}, "threshold_shift_V": -2.14, "largest_force_left_eV_per_angstrom": 0.043, "dopants": {"Y": {"effective_coordination_number": 4.9, "oxygen_bond_angstrom": 2.242, "share_of_its_oxygens_on_Si": 0.53, "share_of_its_oxygens_on_Hf": 0.58}}, "Si_O_Si_bridges": 42, "oxygens_on_one_Si": 11, "O_O_bonds": 0}, "structure_from_the_learned_potentials": {"cell_angstrom": [10.5, 10.5, 28.0], "elements": "Si Si Si O O O O O Si O O O O O O O O O Si O Si O O O Si O O O O O Si O Si O O Si Si O Si Si Si O O O Si O O O Si O O Si O Si Si O O O O O O O O Si O O O Si Si O Si Si Hf O O Hf Hf O Hf O O O O O O Hf O Hf O Hf Hf O O Hf Hf O O O O Hf O O Hf O O O O Hf Hf Hf O Hf O O O O O Hf O O O O O Hf O Hf Hf O Hf O O O Hf O Hf O O O O O Hf O O O Y O Y Y O O O O O Y", "tags": "1010001100100101101101001010101101011000111101100110110100011001010110001221222122211212222212121222111211211122111121211121212211112222212111211111111111", "positions_angstrom": [[5.347, 5.72, 11.497], [5.356, 6.507, 6.112], [5.586, 1.468, 9.413], [4.18, 5.397, 5.951], [1.628, 4.806, 5.879], [1.114, 8.47, 8.046], [4.654, 2.028, 10.632], [6.867, 4.311, 14.512], [8.049, 5.33, 6.324], [6.78, 2.412, 8.777], [1.133, 3.211, 9.827], [6.089, 2.103, 6.26], [2.906, 4.525, 8.175], [2.741, 3.306, 11.868], [0.042, 10.028, 6.247], [9.148, 6.392, 12.51], [6.887, 6.081, 11.147], [6.75, 5.894, 5.519], [3.144, 5.554, 9.398], [7.899, 8.962, 11.289], [1.043, 8.726, 6.454], [5.6, 8.136, 9.953], [2.514, 9.02, 5.895], [9.442, 9.755, 8.58], [0.583, 1.718, 9.778], [4.476, 9.098, 7.798], [1.162, 9.871, 12.939], [7.927, 3.803, 6.832], [2.107, 0.887, 10.69], [8.487, 1.21, 7.029], [8.35, 5.454, 11.454], [10.038, 1.427, 10.926], [0.017, 8.71, 9.204], [3.703, 8.798, 14.061], [3.513, 2.834, 6.238], [1.435, 4.087, 11.166], [6.667, 3.587, 13.042], [0.571, 7.324, 5.793], [4.574, 1.642, 6.611], [4.758, 7.742, 8.632], [5.759, 3.864, 15.704], [8.08, 4.02, 12.264], [6.282, 0.124, 9.936], [8.554, 9.192, 17.283], [0.358, 5.767, 6.232], [9.015, 5.068, 10.006], [0.625, 9.216, 10.608], [5.62, 6.753, 7.695], [9.351, 6.058, 8.758], [1.952, 5.482, 10.521], [5.414, 4.37, 12.374], [4.083, 9.208, 6.217], [4.544, 5.28, 10.162], [4.222, 8.472, 12.564], [9.804, 0.37, 7.451], [9.713, 7.393, 9.586], [4.896, 7.964, 5.493], [0.142, 5.61, 7.853], [4.504, 1.344, 8.216], [6.476, 2.033, 13.083], [4.614, 6.915, 12.311], [0.369, 1.413, 8.156], [4.37, 0.25, 5.793], [3.368, 1.827, 11.564], [9.456, 5.36, 5.497], [3.12, 8.923, 11.411], [3.315, 7.041, 8.798], [1.836, 9.867, 11.501], [6.418, 9.278, 10.84], [8.207, 6.273, 7.644], [3.06, 4.377, 6.552], [7.349, 2.369, 7.241], [9.92, 2.041, 13.022], [9.92, 5.221, 22.451], [6.424, 8.028, 22.506], [8.106, 5.476, 18.051], [1.174, 9.179, 22.075], [9.922, 10.471, 22.452], [8.171, 3.928, 22.08], [8.558, 1.21, 16.591], [1.172, 7.709, 20.685], [1.17, 5.184, 20.493], [2.921, 5.221, 22.447], [0.829, 0.908, 16.406], [9.496, 8.434, 14.831], [2.922, 1.345, 20.977], [3.614, 0.783, 15.891], [8.174, 9.178, 22.08], [6.419, 2.778, 22.507], [6.421, 1.342, 20.982], [1.171, 3.929, 22.075], [8.169, 2.457, 20.693], [9.112, 0.266, 13.506], [2.923, 6.595, 20.977], [8.15, 0.322, 18.343], [4.68, 10.434, 20.494], [6.438, 6.39, 18.871], [2.923, 8.031, 22.502], [4.677, 5.185, 20.495], [4.672, 3.929, 22.077], [1.086, 3.419, 17.849], [4.195, 6.669, 16.618], [10.259, 7.886, 16.736], [8.173, 7.708, 20.691], [6.611, 9.801, 15.074], [4.28, 4.054, 15.098], [8.171, 5.182, 20.497], [2.793, 7.314, 15.428], [10.158, 2.736, 16.555], [1.175, 0.268, 18.35], [4.674, 7.709, 20.689], [9.92, 1.343, 20.98], [0.642, 8.957, 18.165], [9.923, 1.164, 18.848], [2.26, 6.111, 14.036], [6.322, 1.134, 18.671], [8.171, 10.432, 20.497], [8.43, 10.121, 15.339], [6.421, 5.219, 22.454], [9.922, 6.354, 18.737], [4.238, 3.578, 17.99], [8.852, 3.741, 17.653], [1.17, 10.434, 20.493], [1.995, 0.189, 14.84], [9.925, 8.03, 22.503], [4.723, 5.544, 18.181], [4.676, 9.179, 22.078], [1.17, 2.458, 20.686], [1.168, 5.288, 18.349], [1.492, 8.91, 15.64], [1.15, 1.873, 13.952], [9.127, 2.902, 14.576], [6.423, 6.592, 20.981], [4.672, 2.459, 20.688], [9.921, 6.594, 20.979], [6.422, 10.469, 22.456], [2.923, 10.471, 22.445], [5.84, 2.253, 16.03], [2.92, 2.781, 22.501], [6.314, 4.78, 16.932], [4.592, 1.731, 17.679], [2.891, 6.137, 18.893], [9.922, 2.78, 22.504], [8.835, 6.311, 16.366], [9.556, 8.713, 12.604], [5.506, 9.434, 12.224], [2.301, 4.02, 14.27], [5.296, 0.72, 14.327], [1.28, 6.539, 16.704], [2.992, 1.023, 18.747], [3.513, 0.98, 12.903], [0.472, 4.265, 15.447], [0.365, 4.023, 12.351], [9.213, 5.133, 14.516]]}, "structure_after_r2SCAN": {"cell_angstrom": [10.5, 10.5, 28.0], "elements": "Si Si Si O O O O O Si O O O O O O O O O Si O Si O O O Si O O O O O Si O Si O O Si Si O Si Si Si O O O Si O O O Si O O Si O Si Si O O O O O O O O Si O O O Si Si O Si Si Hf O O Hf Hf O Hf O O O O O O Hf O Hf O Hf Hf O O Hf Hf O O O O Hf O O Hf O O O O Hf Hf Hf O Hf O O O O O Hf O O O O O Hf O Hf Hf O Hf O O O Hf O Hf O O O O O Hf O O O Y O Y Y O O O O O Y", "tags": "1010001100100101101101001010101101011000111101100110110100011001010110001221222122211212222212121222111211211122111121211121212211112222212111211111111111", "positions_angstrom": [[5.354, 5.656, 11.44], [5.356, 6.507, 6.112], [5.595, 1.46, 9.407], [4.18, 5.397, 5.951], [1.628, 4.806, 5.879], [1.114, 8.47, 8.046], [4.651, 2.03, 10.598], [6.835, 4.186, 14.405], [8.049, 5.33, 6.324], [6.78, 2.412, 8.777], [1.116, 3.212, 9.797], [6.089, 2.103, 6.26], [2.906, 4.525, 8.175], [2.722, 3.287, 11.814], [0.042, 10.028, 6.247], [9.122, 6.311, 12.439], [6.885, 6.014, 11.062], [6.75, 5.894, 5.519], [3.131, 5.555, 9.395], [7.927, 8.927, 11.211], [1.043, 8.726, 6.454], [5.623, 8.124, 9.926], [2.514, 9.02, 5.895], [9.442, 9.755, 8.58], [0.596, 1.712, 9.762], [4.476, 9.098, 7.798], [1.185, 9.788, 12.871], [7.927, 3.803, 6.832], [2.092, 0.884, 10.615], [8.487, 1.21, 7.029], [8.333, 5.372, 11.391], [10.009, 1.4, 10.854], [0.017, 8.71, 9.204], [3.683, 8.73, 13.954], [3.513, 2.834, 6.238], [1.411, 4.081, 11.139], [6.65, 3.476, 12.935], [0.571, 7.324, 5.793], [4.574, 1.642, 6.611], [4.758, 7.742, 8.632], [5.705, 3.734, 15.571], [8.06, 3.924, 12.157], [6.292, 0.114, 9.908], [8.477, 9.07, 17.124], [0.358, 5.767, 6.232], [9.028, 5.019, 9.952], [0.665, 9.213, 10.568], [5.62, 6.753, 7.695], [9.351, 6.058, 8.758], [1.935, 5.483, 10.506], [5.414, 4.289, 12.276], [4.083, 9.208, 6.217], [4.541, 5.247, 10.106], [4.238, 8.419, 12.476], [9.804, 0.37, 7.451], [9.722, 7.386, 9.589], [4.896, 7.964, 5.493], [0.142, 5.61, 7.853], [4.504, 1.344, 8.216], [6.455, 1.922, 12.943], [4.638, 6.866, 12.239], [0.369, 1.413, 8.156], [4.37, 0.25, 5.793], [3.35, 1.821, 11.498], [9.456, 5.36, 5.497], [3.159, 8.895, 11.307], [3.315, 7.041, 8.798], [1.889, 9.854, 11.453], [6.444, 9.263, 10.804], [8.207, 6.273, 7.644], [3.06, 4.377, 6.552], [7.349, 2.369, 7.241], [9.868, 1.957, 12.935], [9.83, 5.122, 22.24], [6.333, 7.929, 22.296], [8.004, 5.379, 17.906], [1.083, 9.08, 21.864], [9.832, 10.372, 22.241], [8.08, 3.83, 21.869], [8.459, 1.076, 16.399], [1.082, 7.61, 20.474], [1.08, 5.086, 20.282], [2.83, 5.122, 22.236], [0.726, 0.803, 16.242], [9.464, 8.286, 14.686], [2.832, 1.247, 20.766], [3.568, 0.686, 15.758], [8.084, 9.079, 21.869], [6.328, 2.68, 22.296], [6.331, 1.243, 20.771], [1.081, 3.83, 21.864], [8.079, 2.359, 20.482], [9.13, 0.156, 13.406], [2.832, 6.496, 20.766], [8.057, 0.211, 18.162], [4.59, 10.336, 20.283], [6.34, 6.33, 18.666], [2.832, 7.932, 22.291], [4.587, 5.087, 20.284], [4.582, 3.83, 21.866], [1.026, 3.283, 17.687], [4.12, 6.541, 16.422], [10.189, 7.757, 16.617], [8.082, 7.609, 20.48], [6.565, 9.658, 14.887], [4.243, 3.908, 14.922], [8.081, 5.083, 20.286], [2.725, 7.224, 15.265], [10.046, 2.614, 16.443], [1.088, 0.16, 18.184], [4.584, 7.611, 20.478], [9.829, 1.244, 20.769], [0.575, 8.85, 18.007], [9.83, 1.079, 18.631], [2.215, 6.016, 13.868], [6.246, 1.035, 18.488], [8.081, 10.334, 20.286], [8.375, 9.966, 15.194], [6.331, 5.12, 22.243], [9.851, 6.267, 18.531], [4.146, 3.478, 17.784], [8.751, 3.642, 17.504], [1.08, 10.336, 20.282], [1.931, 0.107, 14.751], [9.835, 7.932, 22.292], [4.635, 5.44, 18.006], [4.585, 9.08, 21.867], [1.079, 2.359, 20.475], [1.082, 5.16, 18.157], [1.444, 8.824, 15.514], [1.116, 1.803, 13.808], [9.069, 2.812, 14.471], [6.333, 6.494, 20.77], [4.582, 2.361, 20.477], [9.831, 6.495, 20.768], [6.332, 10.37, 22.245], [2.833, 10.373, 22.235], [5.794, 2.129, 15.89], [2.83, 2.682, 22.29], [6.243, 4.657, 16.797], [4.505, 1.626, 17.526], [2.794, 6.026, 18.679], [9.832, 2.682, 22.293], [8.721, 6.222, 16.227], [9.596, 8.608, 12.516], [5.522, 9.394, 12.176], [2.21, 3.933, 14.223], [5.258, 0.618, 14.208], [1.21, 6.426, 16.508], [2.898, 0.929, 18.558], [3.471, 0.888, 12.773], [0.382, 4.178, 15.363], [0.331, 3.985, 12.302], [9.147, 5.058, 14.433]]}, "run_times": ["melt and quench of 2 cells with the learned potential PET-MAD, 64 runs (154 atoms): 2,004 to 4,438 s each on 4 vCPUs (AMD EPYC, Intel Xeon).", "r²SCAN relaxation, 128 runs (154 atoms): 98 to 738 s each on 16 vCPUs (AMD EPYC, Intel Xeon).", "HSE06 single point, 4 runs (154 atoms): 364 to 607 s each on 16 vCPUs (AMD EPYC)."]}